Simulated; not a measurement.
{"formula": "K3TaF8", "space_group": "P6_3mc", "property": "Bader charges", "method": {"name": "r²SCAN, with Bader's analysis of the density", "program": "our DFT code", "known_error": "In our tests on over 100 crystals, our DFT code's and VASP's mean charges of an element differed by 0.01 e in the median, and by about 0.3 e at most, in perchlorates, where our DFT code's match a calculation with all the electrons."}, "notes": ["Sites are numbered by element in the order of the structure's list, and are given only where an element's atoms differ by 0.05 e or more.", "A Bader charge is not an oxidation state: in a salt it's usually smaller, and in an alloy it also counts how the atoms share the space.", "Our own script averages the atoms' charges, and gives any maximum of the density on a bond between two like atoms of a non-metal or metalloid to those atoms.", "The values leave out spin–orbit coupling.", "The remaining notes are on the crystal's structure and ground state.", "The gap of a halide in r²SCAN is typically 25 to 35% too narrow, by our tests."], "structure": {"cell": {"a": 8.227, "c": 6.242}, "sites": [["K", "6c", 0.1542, 0.8458, 0], ["Ta", "2b", "1/3", "2/3", 0.4953], ["F", "2a", 0, 0, 0.258], ["F", "2b", "1/3", "2/3", 0.8099], ["F", "6c", 0.2008, 0.7992, 0.5733], ["F", "6c", 0.438, 0.562, 0.2889]], "relaxed_in": "r²SCAN", "starting_structure": "a measured one from the Crystallography Open Database"}, "values": {"mean_charges_e": {"K": 0.9, "Ta": 3.29, "F": -0.75}, "charges_of_unlike_sites_e": {"F1": -0.87, "F2": -0.72, "F3": -0.73, "F4": -0.74}, "mean_basin_volumes_Å3": {"K": 18.7, "Ta": 8.5, "F": 14.8}}, "ground_state": {"method": "r²SCAN", "program": "our DFT code", "energy_above_hull_meV_per_atom": 0, "magnetic_order": "none"}, "run_times": {"this_property": ["Our DFT code, r²SCAN single point with Bader charges (24 atoms, 150 k-points): 39 s on 4 vCPUs (AMD EPYC)."]}}